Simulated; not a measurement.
{"formula": "PtCuIn4", "space_group": "P4/mmm", "property": "Bader charges", "method": {"name": "r²SCAN, with Bader's analysis of the density", "program": "our DFT code", "known_error": "In our tests on over 100 crystals, our DFT code's and VASP's mean charges of an element differed by 0.01 e in the median, and by about 0.3 e at most, in perchlorates, where our DFT code's match a calculation with all the electrons."}, "notes": ["A Bader charge is not an oxidation state: in a salt it's usually smaller, and in an alloy it also counts how the atoms share the space.", "Our own script averages the atoms' charges, and gives any maximum of the density on a bond between two like atoms of a non-metal or metalloid to those atoms.", "Electrons between the atoms, as in an electride, count as an atom's unless the density has a maximum there.", "The values leave out spin–orbit coupling."], "structure": {"cell": {"a": 4.495, "c": 6.35}, "sites": [["Pt", "1a", 0, 0, 0], ["Cu", "1d", 0.5, 0.5, 0.5], ["In", "4i", 0, 0.5, 0.2545]], "relaxed_in": "r²SCAN", "starting_structure": "a calculated one from the Alexandria database"}, "values": {"mean_charges_e": {"Pt": -1.31, "Cu": -0.52, "In": 0.46}, "mean_basin_volumes_Å3": {"Pt": 25.4, "Cu": 17.2, "In": 21.4}}, "ground_state": {"method": "r²SCAN", "program": "our DFT code", "energy_above_hull_meV_per_atom": 0, "magnetic_order": "none"}, "run_times": {"this_property": ["Our DFT code, r²SCAN single point with Bader charges (6 atoms, 720 k-points): 21 s on 4 vCPUs (AMD EPYC)."]}}